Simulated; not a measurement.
{"formula": "Se", "space_group": "P3_221", "property": "effective masses", "method": {"name": "r²SCAN+rVV10 without spin–orbit coupling or phonons, as the bare bands' conductivity masses, averaged over each edge's carriers at 300 K", "program": "The DFT code and BoltzTraP2 26.3.1", "known_error": "In our tests against HSE06 with spin–orbit coupling, r²SCAN's mean masses were 8% off for the electrons of 12 semiconductors and 13% off for the holes of nine, which were mostly too light."}, "notes": ["A carrier's mass is the harmonic mean over directions.", "The distance to the next band is the least at one k-point, among the states within 0.1 eV of the edge.", "Coordinates of k are in the reciprocal axes of the conventional cell.", "The remaining notes are on the crystal's structure and ground state.", "The gap in r²SCAN+rVV10 is typically 20 to 30% too narrow, by our tests."], "structure": {"cell": {"a": 7.771, "c": 4.859}, "sites": [["Se", "3a", 0.1286, 0, "2/3"], ["Se", "6c", 0.221, 0.6912, 0.0964]], "relaxed_in": "r²SCAN+rVV10", "starting_structure": "a calculated one from the Alexandria database"}, "values": {"electron_mass_mₑ": 0.48, "electron_masses_by_direction_mₑ": {"in the ab plane": 0.74, "along c": 0.28}, "electron_density_of_states_mass_mₑ": 1.2, "effective_density_of_conduction_states_at_300_K_per_cm3": 3.5e+19, "conduction_bottom_at": "L", "distance_to_the_next_conduction_band_eV": 0.44, "hole_mass_mₑ": 1.6, "hole_masses_by_direction_mₑ": {"in the ab plane": 3.2, "along c": 0.83}, "hole_density_of_states_mass_mₑ": 4.7, "effective_density_of_valence_states_at_300_K_per_cm3": 2.6e+20, "valence_top_at": "near k = (0, 0, 0.35)", "distance_to_the_next_valence_band_eV": 0.19}, "measured": ["Measured on Se (trigonal, P3121): hole mass 1.4 m_e (density-of-states)."], "ground_state": {"method": "r²SCAN+rVV10", "program": "dft", "energy_above_hull_meV_per_atom": 21, "magnetic_order": "none"}, "notes_on_the_results": {"notes": ["The remaining notes are on the crystal's structure and ground state.", "Another structure of this formula, a measured one (COD 9008579) in space group P3_221 too but with its atoms arranged differently, lies 21 meV per atom below the crystal."]}, "run_times": {"this_property": ["r²SCAN+rVV10 single point with band energies (9 atoms, 36 k-points, bands at 31 k-points): 17 s on 4 vCPUs (AMD EPYC).", "r²SCAN+rVV10 single point with band energies, 5 runs (9 atoms, 36 k-points): from 17 s (bands at 179 k-points) to 31 s (bands at 320 k-points) on 16 vCPUs (AMD EPYC), summing to 2.1 min.", "BoltzTraP2, band interpolation and Boltzmann transport (9 atoms, 6 bands, 694 irreducible k-points): 16 s on 4 vCPUs (AMD EPYC).", "Together these used 36 vCPU-minutes."]}}